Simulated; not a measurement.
{"material": "amorphous SiO₂/largely crystalline HfO₂ with an oxide layer of 75% Ba and 25% Sr", "family": "dipole layers between amorphous silica and largely crystalline hafnia", "design": {"dopant": "Sr", "codopant": "Ba", "share": 75}, "added_cations_1e14_per_cm2": {"Ba": 5.44, "Sr": 1.81}, "method": "Learned potentials made this structure. NEP89 quenched the two films, and PET-MAD relaxed them, and then, with every mass set to 25 u, melted the middle of the stack at 5000 K, held it at 3200 K for 4.5 ps, cooled it to 1400 K in 9 ps and then to 100 K, and relaxed it. r²SCAN at 500 eV (PAW, Γ point, dipole correction) then relaxed it for up to 12 steps, towards 0.12 eV/Å. Atoms tagged 0 stayed where the potentials put them, and those tagged 2 moved as one body. The undoped stacks' and crystalline oxides' values were calculated beforehand in the DFT code, with the same PAW files. A threshold shift is the vacuum step of a blank, which is the same stack with a layer of HfO₂, less this stack's.", "check_against_measurements": "This method missed its check: for six elements, differences between mean shifts were 0.32 V off, where 0.25 was allowed and predicting no change gives 0.44. That supports a large change's direction, and not its size. The other quantities are unchecked. No measured shift was compared for Ba. Measured with Sr alone, in other stacks: the most negative of five caps of unknown dose (Kirsch et al., Applied Physics Letters, 2008), whose shifts were 0.25 to 0.6 V in size (Sivasubramani et al., VLSI Symposium 2007).", "limits": "There is no silicon channel, gate metal or fixed charge, and the layer was put at the interface by hand. The potentials have no explicit long-range electrostatics. PET-MAD's energies favour large dipoles more than r²SCAN's do, so it probably exaggerates differences between layers. The slab's free faces can set its gap. The melt's height is fixed by an assumed volume for each oxide, which the added thickness mostly repeats.", "note": "This is one small glass. Its step scatters from glass to glass by 0.6 to 1.2 V, depending on the layer, so only the mean of many is a prediction. A state's shares are as the DFT code divides it among the atoms, and another division would give other shares.", "zero_of_the_shifts": "The blank only adds HfO₂ to HfO₂, which should shift nothing, yet its vacuum step lies 0.26 ± 0.05 V from that of the stack with no layer, for an unknown cause. So the zero of these shifts is unsure by about that much, and those from the blank were mostly more negative than the measured ones.", "threshold_shift_of_all_cells_V": {"mean": -1.369, "standard_error": 0.078, "cells": 128, "mean_from_the_stack_with_no_layer": -1.104}, "r2SCAN": {"vacuum_step_hafnia_less_silica_eV": 1.201, "slab_gap_eV": 2.866, "highest_filled_state_shares": {"O": 0.95, "Si": 0.0, "Hf": 0.04, "Ba": 0.0, "Sr": 0.0}, "lowest_empty_state_shares": {"O": 0.68, "Si": 0.24, "Hf": 0.0, "Ba": 0.08, "Sr": 0.01}, "threshold_shift_V": -2.477, "largest_force_left_eV_per_angstrom": 1.654, "dopants": {"Ba": {"effective_coordination_number": 4.96, "oxygen_bond_angstrom": 2.668, "share_of_its_oxygens_on_Si": 0.58, "share_of_its_oxygens_on_Hf": 0.5}, "Sr": {"effective_coordination_number": 4.06, "oxygen_bond_angstrom": 2.436, "share_of_its_oxygens_on_Si": 0.33, "share_of_its_oxygens_on_Hf": 0.67}}, "Si_O_Si_bridges": 43, "oxygens_on_one_Si": 10, "O_O_bonds": 0}, "structure_from_the_learned_potentials": {"cell_angstrom": [10.5, 10.5, 30.0], "elements": "O O O O O O Si O Si Si Si O O O O O Si Si Si O O O O O O Si Si Si O O O Si O O O O Si O O O O Si O O O O Si Si O O Si Si O O Si O O O O O Si Si Si Si O O O Si O O O Si O O Hf O O Hf Hf Hf O O O Hf O O O O Hf O O O Hf O O Hf O O O O Hf O Hf O O Hf O O O O O O Hf Hf Hf O Hf Hf O O O Hf Hf O Hf O O O Hf O Hf O O O O O O O O Hf Hf O O Hf O O Ba Ba O O Ba Sr Ba O O Sr Ba O O Ba", "tags": "0100011001001011101011011001110111101000011011110111000011000001101010102222111211211221221221212221112212222111221111111222111212112121212222111111111111111111", "positions_angstrom": [[2.609, 7.785, 8.448], [5.715, 5.076, 12.6], [5.663, 5.964, 8.664], [4.306, 8.141, 6.499], [8.296, 1.01, 6.336], [8.804, 8.477, 11.636], [9.393, 3.676, 11.698], [8.242, 5.737, 7.659], [5.286, 4.387, 8.598], [0.587, 4.712, 13.852], [10.488, 8.053, 6.613], [6.395, 3.799, 7.589], [2.842, 1.759, 11.981], [2.153, 3.563, 5.879], [5.552, 3.862, 10.144], [1.548, 9.948, 9.068], [1.697, 2.916, 11.936], [8.825, 5.439, 6.173], [1.283, 8.359, 9.185], [3.838, 4.085, 7.936], [7.062, 9.866, 10.101], [10.436, 3.758, 14.941], [0.274, 1.742, 6.169], [4.826, 0.931, 10.389], [6.161, 8.258, 11.902], [6.728, 1.001, 6.666], [0.624, 3.317, 6.413], [5.512, 1.728, 17.036], [7.595, 7.121, 9.952], [0.06, 2.531, 12.124], [6.477, 1.127, 8.294], [5.821, 0.166, 9.398], [1.95, 3.927, 13.19], [10.274, 10.438, 10.918], [5.389, 2.472, 12.383], [6.797, 8.0, 7.683], [0.665, 3.45, 9.528], [1.538, 8.068, 6.095], [9.853, 0.628, 8.364], [2.889, 5.972, 6.424], [6.051, 10.086, 6.242], [10.355, 9.039, 11.774], [1.096, 1.901, 9.747], [4.785, 4.361, 5.519], [4.698, 10.41, 12.781], [1.766, 4.004, 10.641], [4.426, 1.255, 11.922], [0.408, 0.475, 9.547], [9.567, 6.902, 5.875], [9.704, 3.875, 10.109], [5.54, 9.058, 13.277], [7.39, 8.471, 10.847], [9.976, 4.324, 5.844], [4.895, 9.647, 8.564], [7.15, 6.618, 8.476], [6.222, 2.207, 5.682], [6.852, 0.747, 17.001], [0.941, 8.078, 10.788], [7.487, 4.775, 5.41], [0.604, 3.731, 7.968], [3.409, 4.463, 6.402], [5.507, 8.925, 7.245], [6.265, 3.812, 5.968], [6.105, 3.798, 11.722], [5.697, 2.99, 16.079], [0.049, 7.833, 8.265], [7.78, 3.493, 11.828], [2.859, 7.511, 6.864], [0.181, 9.161, 13.301], [9.984, 9.557, 6.264], [9.886, 4.924, 12.645], [9.77, 0.587, 6.757], [8.871, 3.62, 22.576], [1.878, 8.871, 22.583], [7.121, 10.285, 23.061], [3.621, 1.225, 24.59], [0.13, 4.73, 20.87], [3.56, 0.715, 19.115], [1.931, 3.34, 20.458], [5.373, 2.372, 24.164], [4.086, 0.919, 17.024], [7.164, 10.039, 20.898], [3.626, 8.916, 24.541], [0.103, 0.81, 18.957], [5.379, 10.021, 18.993], [1.874, 6.15, 22.773], [7.124, 6.476, 24.585], [0.13, 10.021, 20.85], [7.122, 5.035, 23.06], [1.873, 3.622, 22.579], [8.71, 4.721, 19.045], [5.376, 3.618, 22.577], [3.622, 10.284, 23.064], [5.437, 4.818, 18.95], [8.872, 8.869, 22.579], [7.11, 6.111, 19.442], [0.124, 6.476, 24.588], [5.371, 0.898, 22.776], [7.123, 1.226, 24.586], [3.71, 2.2, 20.55], [0.058, 5.985, 19.168], [1.762, 7.211, 18.852], [8.872, 2.373, 24.161], [3.624, 3.667, 24.535], [3.627, 7.504, 20.512], [1.875, 7.62, 24.165], [1.873, 0.899, 22.775], [0.122, 1.227, 24.588], [3.625, 6.474, 24.586], [5.534, 7.325, 18.839], [7.011, 6.107, 15.804], [3.663, 4.744, 20.907], [0.123, 10.286, 23.064], [3.623, 5.035, 23.059], [8.921, 8.654, 20.445], [7.116, 7.524, 20.844], [5.376, 3.432, 20.434], [3.631, 6.037, 19.017], [7.072, 4.778, 20.985], [0.102, 7.498, 20.691], [7.094, 2.239, 20.678], [5.374, 7.622, 24.161], [1.873, 2.372, 24.163], [0.122, 8.917, 24.539], [5.349, 8.647, 20.474], [3.592, 10.016, 20.89], [5.53, 2.121, 18.682], [8.873, 0.896, 22.773], [1.828, 8.617, 20.416], [5.371, 8.87, 22.576], [7.216, 0.765, 19.216], [8.798, 7.214, 18.916], [5.374, 6.147, 22.771], [1.992, 4.652, 18.95], [7.12, 8.918, 24.536], [1.927, 1.998, 18.81], [7.123, 3.669, 24.537], [1.898, 9.955, 18.849], [0.12, 3.668, 24.534], [0.123, 5.036, 23.061], [8.874, 7.622, 24.164], [8.874, 6.148, 22.773], [0.143, 2.225, 20.533], [8.888, 3.312, 20.476], [8.81, 2.041, 18.826], [0.078, 1.132, 16.953], [7.865, 6.661, 13.639], [5.706, 8.634, 16.637], [1.223, 6.144, 14.138], [6.805, 9.336, 14.217], [8.388, 4.072, 16.652], [4.978, 5.099, 15.377], [3.124, 6.565, 12.287], [3.595, 6.207, 16.992], [8.872, 9.988, 18.879], [1.489, 3.363, 16.881], [1.49, 7.526, 16.331], [0.121, 5.561, 17.211], [4.502, 7.985, 13.903], [9.187, 0.415, 15.132]]}, "structure_after_r2SCAN": {"cell_angstrom": [10.5, 10.5, 30.0], "elements": "O O O O O O Si O Si Si Si O O O O O Si Si Si O O O O O O Si Si Si O O O Si O O O O Si O O O O Si O O O O Si Si O O Si Si O O Si O O O O O Si Si Si Si O O O Si O O O Si O O Hf O O Hf Hf Hf O O O Hf O O O O Hf O O O Hf O O Hf O O O O Hf O Hf O O Hf O O O O O O Hf Hf Hf O Hf Hf O O O Hf Hf O Hf O O O Hf O Hf O O O O O O O O Hf Hf O O Hf O O Ba Ba O O Ba Sr Ba O O Sr Ba O O Ba", "tags": "0100011001001011101011011001110111101000011011110111000011000001101010102222111211211221221221212221112212222111221111111222111212112121212222111111111111111111", "positions_angstrom": [[2.609, 7.785, 8.448], [5.796, 5.22, 12.495], [5.663, 5.964, 8.664], [4.306, 8.141, 6.499], [8.296, 1.01, 6.336], [8.769, 8.463, 11.668], [9.41, 3.789, 11.586], [8.242, 5.737, 7.659], [5.286, 4.387, 8.598], [0.586, 5.221, 13.366], [10.488, 8.053, 6.613], [6.395, 3.799, 7.589], [2.896, 1.914, 12.026], [2.153, 3.563, 5.879], [5.56, 3.896, 10.14], [1.54, 9.937, 9.063], [1.735, 3.061, 11.952], [8.825, 5.439, 6.173], [1.274, 8.355, 9.202], [3.838, 4.085, 7.936], [7.052, 9.836, 10.097], [10.174, 4.591, 14.54], [0.274, 1.742, 6.169], [4.833, 0.953, 10.392], [6.106, 8.232, 11.839], [6.728, 1.001, 6.666], [0.624, 3.317, 6.413], [5.245, 2.497, 16.495], [7.615, 7.112, 9.931], [0.096, 2.7, 12.134], [6.477, 1.127, 8.294], [5.824, 0.169, 9.412], [1.946, 4.183, 13.114], [10.23, 10.437, 10.91], [5.464, 2.543, 12.354], [6.797, 8.0, 7.683], [0.668, 3.4, 9.512], [1.538, 8.068, 6.095], [9.853, 0.628, 8.364], [2.889, 5.972, 6.424], [6.051, 10.086, 6.242], [10.306, 9.033, 11.78], [1.134, 1.868, 9.748], [4.785, 4.361, 5.519], [4.73, 10.49, 12.771], [1.77, 4.036, 10.56], [4.464, 1.353, 11.926], [0.412, 0.466, 9.555], [9.567, 6.902, 5.875], [9.646, 3.718, 9.979], [5.517, 9.064, 13.168], [7.382, 8.43, 10.854], [9.976, 4.324, 5.844], [4.895, 9.647, 8.564], [7.15, 6.618, 8.476], [6.222, 2.207, 5.682], [6.613, 1.555, 16.523], [0.893, 8.105, 10.784], [7.487, 4.775, 5.41], [0.604, 3.731, 7.968], [3.409, 4.463, 6.402], [5.507, 8.925, 7.245], [6.265, 3.812, 5.968], [6.178, 3.876, 11.724], [5.415, 3.724, 15.524], [0.049, 7.833, 8.265], [7.823, 3.547, 11.821], [2.859, 7.511, 6.864], [0.059, 9.225, 13.322], [9.984, 9.557, 6.264], [9.948, 5.237, 12.11], [9.77, 0.587, 6.757], [8.636, 4.496, 21.952], [1.643, 9.746, 21.959], [6.886, 11.16, 22.438], [3.386, 2.1, 23.966], [-0.119, 5.633, 20.228], [3.324, 1.599, 18.655], [1.656, 4.25, 19.869], [5.138, 3.247, 23.54], [3.816, 1.706, 16.473], [6.957, 10.844, 20.327], [3.392, 9.792, 23.918], [-0.074, 1.69, 18.522], [5.125, 10.855, 18.491], [1.639, 7.025, 22.15], [6.889, 7.351, 23.962], [-0.127, 10.875, 20.231], [6.888, 5.91, 22.436], [1.639, 4.497, 21.955], [8.595, 5.49, 18.293], [5.141, 4.494, 21.953], [3.388, 11.159, 22.441], [5.121, 5.593, 18.243], [8.638, 9.744, 21.956], [6.923, 6.886, 18.387], [-0.11, 7.351, 23.964], [5.137, 1.773, 22.152], [6.888, 2.102, 23.962], [3.451, 3.098, 20.016], [-0.142, 6.873, 18.415], [1.576, 8.114, 18.204], [8.637, 3.248, 23.537], [3.39, 4.542, 23.912], [3.378, 8.35, 19.964], [1.64, 8.496, 23.542], [1.639, 1.774, 22.151], [-0.112, 2.102, 23.964], [3.39, 7.349, 23.962], [5.176, 8.133, 18.169], [7.009, 6.656, 16.334], [3.406, 5.628, 20.276], [-0.112, 11.161, 22.44], [3.389, 5.91, 22.436], [8.685, 9.419, 19.821], [6.919, 8.311, 19.949], [5.136, 4.338, 19.836], [3.35, 6.875, 18.471], [6.879, 5.68, 20.223], [-0.12, 8.335, 20.04], [6.799, 3.109, 20.114], [5.139, 8.497, 23.538], [1.638, 3.247, 23.54], [-0.112, 9.792, 23.915], [5.154, 9.376, 19.88], [3.329, 10.874, 20.304], [5.208, 2.9, 18.133], [8.638, 1.771, 22.15], [1.594, 9.461, 19.808], [5.137, 9.745, 21.953], [6.915, 1.602, 18.763], [8.67, 8.1, 18.15], [5.139, 7.022, 22.147], [1.683, 5.511, 18.306], [6.886, 9.793, 23.912], [1.675, 2.862, 18.247], [6.888, 4.544, 23.914], [1.659, 10.845, 18.277], [-0.115, 4.544, 23.911], [-0.112, 5.912, 22.437], [8.639, 8.497, 23.541], [8.639, 7.024, 22.15], [-0.082, 3.124, 20.011], [8.63, 4.255, 19.879], [8.566, 2.803, 18.393], [-0.335, 1.997, 16.412], [8.561, 7.2, 14.412], [4.906, 9.627, 16.237], [1.298, 6.622, 13.467], [6.737, 9.342, 14.178], [8.203, 4.113, 16.187], [4.99, 5.948, 15.235], [3.448, 6.607, 11.883], [3.322, 6.937, 16.446], [8.616, 10.811, 18.274], [1.361, 4.141, 16.269], [1.524, 8.259, 15.471], [-0.034, 6.64, 16.42], [4.401, 8.064, 13.753], [8.774, 0.448, 15.577]]}, "run_times": ["melt and quench of 2 cells with the learned potential PET-MAD, 64 runs (160 atoms): 3,698 to 8,943 s each on 4 vCPUs (AMD EPYC, Intel Xeon).", "r²SCAN relaxation, 128 runs (160 atoms): 133 to 767 s each on 16 vCPUs (AMD EPYC, Intel Xeon).", "HSE06 single point, 4 runs (160 atoms): 456 to 1,087 s each on 16 vCPUs (AMD EPYC, Intel Xeon)."]}